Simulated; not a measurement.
{"formula": "C18H20MnN4O6S2", "space_group": "P-1", "property": "magnetic ordering temperature, exchange couplings and magnons", "method": {"name": "r²SCAN+rVV10 fit to collinear orders' energies, with a classical Monte Carlo", "program": "The DFT code and UppASD 6.0.2", "known_error": "On insulators in our tests, it came within a quarter of the measured ordering temperature for 8 of 17, and was mostly too high."}, "notes": ["These values belong to the calculated collinear order, which may well not be the real one, and another order would have others.", "The couplings are from the energies of collinear orders, with the relaxed crystal held. 12 runs were made, in cells of up to 102 atoms. The k-meshes have 20 to 27 points.", "The Curie–Weiss temperature is much rougher than an ordering temperature, and can have the wrong sign where couplings compete.", "With the same couplings, quantum spins S would have mean-field and Curie–Weiss temperatures (S + 1)/S times as large as these classical ones.", "For Cr, Mn, Fe and Ni, r²SCAN's couplings are about 1.2 to 2.2 times too strong (judging by Alaei et al., arXiv:2504.15764). Classical spins order too low, which partly hides that in the temperature.", "The remaining notes are on the crystal's structure and ground state.", "Without a U, the gap in r²SCAN+rVV10 of a compound with moments on an open d shell can be several times too narrow.", "r²SCAN+rVV10 can choose the wrong magnetic order, or give one to a crystal that really has none."], "caution": "Some of these results are doubtful; see the notes after them.", "values": {"curie_temperature_K": null}, "structure": {"cell": {"a": 5.318, "b": 10.135, "c": 10.454, "alpha": 106.54, "beta": 101.18, "gamma": 103.14}, "sites": [["N", "2i", 0.0267, 0.2981, 0.7087], ["N", "2i", 0.3002, 0.0496, 0.1994], ["H", "2i", 0.0927, 0.8916, 0.5602], ["H", "2i", 0.1281, 0.6406, 0.7267], ["H", "2i", 0.1608, 0.1286, 0.737], ["H", "2i", 0.2068, 0.8163, 0.1988], ["H", "2i", 0.2574, 0.9807, 0.4626], ["H", "2i", 0.2497, 0.4194, 0.6172], ["H", "2i", 0.3184, 0.219, 0.6372], ["H", "2i", 0.3645, 0.6053, 0.0893], ["H", "2i", 0.4056, 0.1763, 0.9705], ["H", "2i", 0.4655, 0.0305, 0.8895], ["Mn", "1a", 0, 0, 0], ["C", "2i", 0.0441, 0.541, 0.7429], ["C", "2i", 0.0614, 0.9388, 0.4785], ["C", "2i", 0.1268, 0.4661, 0.1726], ["C", "2i", 0.1269, 0.1749, 0.6551], ["C", "2i", 0.1157, 0.4208, 0.6831], ["C", "2i", 0.1467, 0.7132, 0.2136], ["C", "2i", 0.1813, 0.3314, 0.0928], ["C", "2i", 0.2299, 0.5968, 0.1544], ["C", "2i", 0.3846, 0.1576, 0.2972], ["O", "2i", -0.0039, 0.2158, 0.0659], ["O", "2i", 0.3261, 0.0724, 0.9145], ["O", "2i", 0.3928, 0.3448, 0.056], ["S", "2i", 0.5006, 0.6938, 0.5713]], "relaxed_in": "r²SCAN+rVV10", "starting_structure": "a measured one from the Crystallography Open Database"}, "ground_state": {"method": "r²SCAN+rVV10", "program": "dft", "energy_above_hull_meV_per_atom": 191, "magnetic_order": "ferromagnetic", "kind_of_order_is_decided_in_this_method": false}, "notes_on_the_results": {"notes": ["The fit is too poor for any of the figures below to be given as a value. Such a misfit comes from couplings of more than two spins, from orbitals that are filled differently in different orders, or from longer couplings than could be fitted.", "They are fitted to E = −Σ J e·e over pairs of unit vectors, so a positive J favours parallel spins. There are 3 couplings, out to 10.5 Å, which take in those of longer bonds. Of the couplings, 2 are too small to tell from none, and taken as none. The fit misses the energies by 0.11 meV per spin, where those energies span 0.56 meV per spin. The spins are Mn 5.0 μB, by the orders' net moments.", "The chief couplings in meV, each with the first atom's number of such neighbours: Mn–Mn −0.18 (2 at 5.32 Å).", "All of one atom's couplings add up to: Mn −0.36 meV.", "Cooled in UppASD, the model ends in a spiral or canted state, 0.36 meV per spin below this order. In that state the Mn–Mn pairs at 5.32 Å that are parallel in this order have a mean cosine of −1.00.", "In a classical Monte Carlo (UppASD) it is disordered even at a twenty-fifth of the 1.4 K of mean field, so no ordering temperature or magnons are given. Its couplings of over a twentieth of the strongest join the spins only into chains. The Curie–Weiss temperature is −1.4 K.", "The remaining notes are on the crystal's structure and ground state.", "Its volume ends 7% smaller than in the measured structure from which it began. The calculation leaves out thermal and zero-point expansion.", "The magnetic order is undecided, since the lowest states are too close to rank with confidence.", "The gap depends on the order: in r²SCAN+rVV10 and on the same k-points, another state, with opposed spins and no net moment, has a gap that is 0.06 eV wider."]}, "run_times": {"this_property": ["r²SCAN+rVV10 single point, 12 runs (102 atoms, spin-polarised): from 27 s (20 k-points) to 53 s (3×3×3 k-mesh) on 16 vCPUs (AMD EPYC), summing to 7.4 min.", "UppASD, classical Heisenberg Monte Carlo temperature scan with the model's ground state (1 spin and 1 coupling per cell, supercells of some thousands of spins): 14 s on 16 vCPUs (AMD EPYC).", "Together these used 2.0 vCPU-hours."]}}